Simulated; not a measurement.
{"formula": "AgHg2GaS4", "space_group": "I-42m", "property": "infrared spectrum", "method": {"name": "r²SCAN, from the harmonic vibrations at Γ and the Born charges", "program": "dft", "known_error": "In our tests of r²SCAN on 200 measured infrared and Raman lines of 41 crystals, half of the frequencies were within 1.6% and nine in ten within 7%, soft ones worst, but no intensity was compared with a measurement."}, "notes": ["By symmetry, the optical modes are 2A1 + 2B1, seen in Raman spectra alone; 4B2 + 6E, seen in both Raman and infrared spectra; and A2, seen in neither.", "The lines are at their harmonic, transverse frequencies. Stability away from Γ wasn't calculated. Only some are described one by one, mostly the strongest. Intensities are areas, averaged over directions and for a mole of the formula as it's written. A relative one has the largest as 100. Brackets give the direction of the field that is absorbed. Only the main shares of the kinetic energy are given. A line with no motion named may still stretch bonds.", "The values leave out spin–orbit coupling.", "The remaining notes are on the crystal's structure and ground state.", "r²SCAN puts Cu's and Ag's filled d levels too high, so such a compound's gap is typically 0.6 to 1.1 eV too narrow, and can close."], "values": {"infrared_active_lines": 10, "strongest_line_cm-1": 228, "its_intensity_km_per_mol": 1129, "total_intensity_km_per_mol": 2799, "highest_polar_longitudinal_frequency_cm-1": 347, "lines": [{"frequency_cm-1": 24, "symmetry": "E (⊥ c)", "relative_intensity": 2, "raman_active": true, "kinetic_energy": "Ag 46%, Hg 39%"}, {"frequency_cm-1": 51, "symmetry": "E (⊥ c)", "relative_intensity": 3, "raman_active": true, "kinetic_energy": "Hg 77%"}, {"frequency_cm-1": 117, "symmetry": "E (⊥ c)", "relative_intensity": 20, "raman_active": true, "kinetic_energy": "Ag 34%, Ga 27%, S 21%"}, {"frequency_cm-1": 134, "symmetry": "B2 (∥ c)", "relative_intensity": 13, "raman_active": true, "kinetic_energy": "Ga 36%, Hg 35%, S 27%"}, {"frequency_cm-1": 197, "symmetry": "B2 (∥ c)", "relative_intensity": 35, "raman_active": true, "kinetic_energy": "S 73%, Ga 21%"}, {"frequency_cm-1": 228, "symmetry": "E (⊥ c)", "relative_intensity": 100, "raman_active": true, "kinetic_energy": "S 73%, Ga 22%"}, {"frequency_cm-1": 236, "symmetry": "E (⊥ c)", "relative_intensity": 3, "raman_active": true, "kinetic_energy": "S 91%"}, {"frequency_cm-1": 321, "symmetry": "B2 (∥ c)", "relative_intensity": 37, "raman_active": true, "kinetic_energy": "S 78%, Ga 22%", "motion": "stretches Ga–S"}, {"frequency_cm-1": 332, "symmetry": "E (⊥ c)", "relative_intensity": 35, "raman_active": true, "kinetic_energy": "S 77%, Ga 22%", "motion": "stretches Ga–S"}], "all_absorbing_lines_cm-1": [24, 51, 56, 117, 134, 197, 228, 236, 321, 332], "their_relative_intensities": [2, 3, 0, 20, 13, 35, 100, 3, 37, 35]}, "structure": {"cell": {"a": 5.842, "c": 11.123}, "sites": [["Ag", "2a", 0, 0, 0], ["Hg", "4d", 0, 0.5, 0.25], ["Ga", "2b", 0, 0, 0.5], ["S", "8i", 0.2304, 0.2304, 0.3856]], "relaxed_in": "r²SCAN", "starting_structure": "a calculated one, made by putting other elements into a structure from the Materials Project or the Crystallography Open Database and relaxing it with the learned potential PET-OMat"}, "ground_state": {"method": "r²SCAN", "program": "dft", "energy_above_hull_meV_per_atom": 18, "magnetic_order": "none"}, "notes_on_the_results": {"notes": ["The Born charges, as means over directions and each element's atoms, are 1.20 for Ag, 2.77 for Hg, 2.77 for Ga and −2.38 for S."]}, "run_times": {"this_property": ["r²SCAN DFPT Γ-point phonons, permittivity and Born charges with their ground state (8 atoms, 200 k-points, 2,880-point k-mesh for the field's response in a reduced basis): 7.5 min on 32 vCPUs (AMD EPYC)."]}}